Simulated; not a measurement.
{"formula": "Ba2RhPt3Ge4", "space_group": "P-4m2", "property": "relaxed structure and formation energy", "method": {"name": "r²SCAN", "program": "our DFT code", "known_error": "On alloys and other crystals with few anions or none in our tests, it missed measured formation enthalpies by 0.05 eV per atom and volumes by 1.5% on average. Its competing phases and elements may have used any of our builds. Put on one zero, their energies agreed within 0.13 meV per atom in nine of ten, but about one magnetic run in fifty ended in another state."}, "notes": ["A learned potential took the relaxation's first steps, and DFT finished it. No distortion of lower symmetry was looked for, except any that an order of spins or orbitals brings, so the crystal may be unstable against one.", "The values with spin–orbit coupling rest on a further run, with no atom moved. All the others leave it out. In our tests on six compounds, our DFT code and VASP differed by 0.01 eV per atom on average in the coupling's effect on the formation energy.", "The hull is built from a list of measured and predicted phases of these elements, in the same method. Most of those were relaxed by a learned potential and then loosely by DFT, which in a few left the potential's cell as it was.", "In our tests the cohesive energies of 22 transition metals missed by 0.4 eV per atom on average, and a compound carries its elements' errors in proportion.", "The states at the Fermi level are averaged over about 0.1 eV.", "A label such as Pt1 counts that element's sites, in the structure's order.", "The formation energy is relative to bcc Ba, fcc Rh, fcc Pt and diamond Ge.", "Our list of phases has no other structure of this formula, so none was compared."], "caution": "Some of these results are doubtful; see the notes after them.", "values": {"formation_energy_eV_per_atom": -0.786, "energy_above_hull_meV_per_atom": 59, "cohesive_energy_eV_per_atom": 4.99, "band_gap_eV": 0.0, "states_at_fermi_level_per_eV_per_atom": 0.57, "unenhanced_sommerfeld_coefficient_mJ_per_K2_per_mol_of_atoms": 1.34, "density_g_per_cm3": 10.05, "volume_Å3_per_atom": 20.72, "magnetic_order": "none", "formation_energy_with_spin_orbit_eV_per_atom": -0.771, "band_gap_with_spin_orbit_eV": 0.0, "states_at_fermi_level_with_spin_orbit_per_eV_per_atom": 0.58, "dimensions_of_bonding": 3, "is_polar": false, "nearest_neighbours_Å": {"Pt–Ge": 2.54, "Rh–Ge": 2.54, "Ba–Ge": 3.4}, "neighbours": {"Ba": "8 Ge (4 at 3.40 and 4 at 3.46 Å), 6 Pt (4 at 3.42 and 2 at 3.46 Å) and 2 Rh at 3.46 Å [1 more Ge at 3.86 Å]", "Rh": "4 Ge at 2.54 Å, 4 Pt at 3.15 Å and 4 Ba at 3.46 Å", "Pt1": "4 Ge at 2.54 Å, 4 Rh at 3.15 Å and 4 Ba at 3.46 Å", "Pt2": "5 Ge (4 at 2.55 and 1 at 2.75 Å) and 4 Ba at 3.42 Å", "Ge1 and Ge2": "4 Pt at 2.55 Å, 4 Ge at 3.15 Å and 4 Ba at 3.40 Å", "Ge3": "2 Rh at 2.54 Å, 3 Pt (2 at 2.54 and 1 at 2.75 Å) and 4 Ba at 3.46 Å [1 more Ba at 3.86 Å]"}, "lowest_mixture_of_other_formulas": [{"formula": "BaPtGe", "space_group": "P2_13", "share_of_atoms": 0.4, "formation_energy_eV_per_atom": -1.021, "structure_is_from": "the Materials Project"}, {"formula": "BaPt2Ge2", "space_group": "C2/c", "share_of_atoms": 0.333, "formation_energy_eV_per_atom": -0.85, "structure_is_from": "OQMD"}, {"formula": "Rh3PtGe4", "space_group": "Pm", "share_of_atoms": 0.267, "formation_energy_eV_per_atom": -0.572, "structure_is_from": "OQMD"}], "energy_above_that_mixture_meV_per_atom": 59}, "structure": {"cell": {"a": 4.461, "c": 10.408}, "sites": [["Ba", "2g", 0, 0.5, 0.2537], ["Rh", "1a", 0, 0, 0], ["Pt", "1b", 0.5, 0.5, 0], ["Pt", "2g", 0, 0.5, 0.6185], ["Ge", "1c", 0.5, 0.5, 0.5], ["Ge", "1d", 0, 0, 0.5], ["Ge", "2g", 0, 0.5, 0.8825]], "relaxed_in": "r²SCAN", "before_relaxation": {"source": "a calculated one from the Alexandria database", "space_group": "P-4m2", "cell": {"a": 4.476, "c": 10.55}, "sites": [["Ba", "2g", 0, 0.5, 0.254], ["Rh", "1a", 0, 0, 0], ["Pt", "1b", 0.5, 0.5, 0], ["Pt", "2g", 0, 0.5, 0.6226], ["Ge", "1c", 0.5, 0.5, 0.5], ["Ge", "1d", 0, 0, 0.5], ["Ge", "2g", 0, 0.5, 0.8793]]}}, "notes_on_the_results": {"notes": ["In a separate calculation of its elastic constants at 0 K, a strain lowered the structure's energy, so it came out mechanically unstable. These values are for it undistorted.", "No lower state came from starting with parallel or opposed spins."]}, "run_times": {"relaxation_and_ground_state": ["The learned potential PET-MAD, first guess at the structure, which DFT may not use (10 atoms): 13 s on 4 vCPUs (Intel Xeon).", "Our DFT code, r²SCAN single point, 9 runs (10 atoms): from 14 s (196 k-points, light settings) to 50 s (192 k-points, spin-polarised, light settings) on 4 vCPUs (AMD EPYC), summing to 4.1 min.", "Our DFT code, r²SCAN single point, 3 runs (20 atoms, spin-polarised, light settings): from 19 s (100 k-points) to 40 s (128 k-points) on 16 vCPUs (AMD EPYC), summing to 85 s.", "Our DFT code, r²SCAN relaxation (10 atoms, 196 k-points, 5 steps): 12 s on 16 vCPUs (AMD EPYC).", "Our DFT code, r²SCAN single point with band energies (10 atoms, 256 k-points, bands at 121 k-points): 18 s on 16 vCPUs (AMD EPYC).", "Our DFT code, r²SCAN single point with density of states (10 atoms, 147 k-points, 1,176-point k-mesh for the density of states): 21 s on 16 vCPUs (AMD EPYC).", "Our DFT code, r²SCAN+SOC single point with density of states (10 atoms, 147 k-points, 1,176-point k-mesh for the density of states): 56 s on 16 vCPUs (AMD EPYC).", "Together these used 69 vCPU-minutes."]}}